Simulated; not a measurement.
{"formula": "CeRu2B2", "space_group": "Fddd", "property": "a calculation that gave no result", "of": {"calculation": "small strains"}, "method": {"name": "small strains, for the crystal as relaxed in r²SCAN", "program": "The DFT code for the ground state"}, "notes": ["The remaining notes are on the crystal's structure and ground state.", "r²SCAN leaves the 4f electron of trivalent Ce at the Fermi level, which can make an insulator a metal. A partly filled 4f shell has several states in r²SCAN, and a calculation can end in one that is up to 0.1 eV per atom above the lowest.", "r²SCAN can give a metal moments that are too large, or that the real one lacks, and can choose the wrong order."], "structure": {"origin_choice": 2, "cell": {"a": 6.52, "b": 8.995, "c": 10.015}, "sites": [["Ce", "8a", 0.125, 0.125, 0.125], ["Ru", "16g", 0.125, 0.125, 0.4876], ["B", "16f", 0.125, 0.4432, 0.125]], "relaxed_in": "r²SCAN", "starting_structure": "a measured one from the Crystallography Open Database"}, "ground_state": {"method": "r²SCAN", "program": "dft", "energy_above_hull_meV_per_atom": 0, "magnetic_order": "antiferromagnetic"}, "notes_on_the_results": {"notes": ["A strained cell's electrons did not reach self-consistency.", "The remaining notes are on the crystal's structure and ground state.", "The crystal's relaxation began in space group F222 with 10 atoms in the primitive cell, and ended within 0.03 Å of the higher symmetry of space group Fddd."]}, "run_times": {"this_calculation": ["r²SCAN relaxation in a fixed cell for the elastic constants, with its SCF unconverged, 8 runs (20 atoms, 384 k-points, spin-polarised): 13 to 55 min each on 16 vCPUs (AMD EPYC), summing to 4.1 h.", "r²SCAN relaxation in a fixed cell for the elastic constants, 5 runs (20 atoms, 384 k-points, spin-polarised): from 33 min to 92 min (both of those: 6 steps) on 16 vCPUs (AMD EPYC), summing to 4.2 h.", "Together these used 134 vCPU-hours."]}}